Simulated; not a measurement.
{"formula": "HfSe2IBr", "space_group": "P-1", "property": "orbital make-up of the electronic states", "method": {"name": "r²SCAN+rVV10, with Löwdin's projections of the states", "program": "our DFT code", "known_error": "In our tests on 61 crystals, our DFT code and VASP agreed within 0.05 eV on a centre and 1 point on a share nine times in ten, but another choice of orbitals often changes a share by 10 to 60% of itself, and typically moves a centre by 0.1 eV, or by 0.3 for an early metal's d and 0.7 for a metal's p."}, "notes": ["Our DFT code projects the states on free atoms' orbitals, made orthogonal by Löwdin's method, and our own script averages over energy, so counts and shares are approximate.", "A shell's centre is the mean energy of the middle 80% of its filled states, over all its element's atoms, and its marks are the means around their 10% and 90% points. Its count includes its share of the bonds, so a formally empty shell has one too.", "Energies are from the valence-band top, and states are counted down to −17 eV. A shell may have gaps between its marks, so its centre is a mean and needn't be a level. Weight in a distant band can pull a mark far out, and the centre too.", "The shares of the highest filled and the lowest empty state are means over any states that are degenerate with them. Those within 0.3 eV can differ, since a flatter band nearby can outweigh that state.", "The rest of the states lies in shells that aren't named, such as most elements' outer s, or in no orbital, as between the atoms. Most metals' empty p shells aren't projected on, so their neighbours' counts and shares take in part of that weight.", "These states are calculated without spin–orbit coupling, which would split Br 4p, Hf 5d, I 5p and Se 4p.", "The remaining notes are on the crystal's structure and ground state.", "The gap in r²SCAN+rVV10 is typically 20 to 30% too narrow, by our tests."], "structure": {"cell": {"a": 7.008, "b": 7.079, "c": 7.386, "alpha": 67.86, "beta": 71.4, "gamma": 62.21}, "sites": [["Hf", "2i", 0.1285, 0.2249, 0.5], ["Se", "2i", 0.0543, 0.5936, 0.1828], ["Se", "2i", 0.2573, 0.4642, 0.6146], ["I", "2i", 0.42, 0.8381, 0.7586], ["Br", "2i", 0.1563, 0.9893, 0.2726]], "relaxed_in": "r²SCAN+rVV10", "starting_structure": "a calculated one from the Open Quantum Materials Database"}, "values": {"filled_shells": {"Hf 5d": {"electrons_per_atom": 2.7, "centre_eV": null, "lower_mark_eV": null, "upper_mark_eV": -0.7}, "Se 4p": {"electrons_per_atom": 4.2, "centre_eV": -2.88, "lower_mark_eV": -5.6, "upper_mark_eV": -0.6}, "I 5p": {"electrons_per_atom": 5.2, "centre_eV": -2.14, "lower_mark_eV": -4.1, "upper_mark_eV": -0.9}, "Br 4p": {"electrons_per_atom": 5.3, "centre_eV": -3.06, "lower_mark_eV": -4.7, "upper_mark_eV": -1.4}}, "shares_within_0.3_eV_of_the_valence_band_top_percent": {"Se 4p": 65, "Hf 5d": 15, "I 5p": 13, "Br 4p": 5, "the rest": 2}, "shares_within_0.3_eV_of_the_conduction_band_bottom_percent": {"Hf 5d": 68, "Se 4p": 18, "Br 4p": 4, "I 5p": 4, "the rest": 5}, "shares_of_the_highest_filled_state_percent": {"Se 4p": 66, "I 5p": 12, "Hf 5d": 12, "Br 4p": 7, "the rest": 2}, "shares_of_the_lowest_empty_state_percent": {"Hf 5d": 77, "Se 4p": 12, "Br 4p": 4, "I 5p": 3, "the rest": 5}}, "ground_state": {"method": "r²SCAN+rVV10", "program": "our DFT code", "energy_above_hull_meV_per_atom": 17, "magnetic_order": "none"}, "notes_on_the_results": {"notes": ["Part of Hf 5d lies far down, among the s bands, which pull its lower mark down to −11.1 eV, and can pull its centre too, which comes out at −3.31 eV, so neither is given as a value."]}, "run_times": {"this_property": ["Our DFT code, r²SCAN+rVV10 single point with density of states (10 atoms, 4×4×4 k-mesh, 9×9×9 k-mesh for the density of states): 1.7 min on 16 vCPUs (Intel Xeon)."]}}